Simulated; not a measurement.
{"formula": "Ag2HgSiSe2S2", "space_group": "Fmm2", "property": "large polarons", "method": {"name": "r²SCAN, by Fröhlich's model and Feynman's solution of it, from the band masses, the Born charges and the vibrations at Γ", "program": "dft", "known_error": "In our tests on six simple semiconductors and halides, the electrons' coupling lay within 20% of the value that follows from measurements in five (listed by Devreese, arXiv:cond-mat/0004497) and was half of it in CuCl (whose measured phonon we took from memory), and holes, edges of d or f bands and compounds of Pb, Bi or Po weren't tested."}, "notes": ["Spin–orbit coupling is left out. Where an edge is made of the levels of Hg or Se, other than s levels, it can change that carrier's mass severalfold, and the other values change with the mass.", "Masses are in electron masses, at the polar phonons' energy from each band edge, and α is the Fröhlich coupling. The model leaves out short-range forces, which can trap a carrier whatever its α.", "Here k is in the reciprocal vectors of the cell that is given.", "The remaining notes are on the crystal's structure and ground state.", "r²SCAN puts Cu's and Ag's filled d levels too high, so such a compound's gap is typically 0.6 to 1.1 eV too narrow, and can close."], "caution": "Some of these results are doubtful; see the notes after them.", "values": {"electron_frohlich_coupling": null, "electron_polaron_binding_meV": null, "electron_polaron_mass_m_e": null, "hole_frohlich_coupling": null, "hole_polaron_binding_meV": null, "hole_polaron_mass_m_e": null, "mean_longitudinal_polar_phonon_meV": null}, "structure": {"cell": {"a": 8.013, "b": 8.198, "c": 11.757}, "sites": [["Ag", "8b", 0.25, 0.25, 0], ["Hg", "4a", 0, 0, 0.2456], ["Si", "4a", 0, 0, 0.7285], ["Se", "8c", 0, 0.2166, 0.8525], ["S", "8d", 0.2166, 0, 0.6229]], "relaxed_in": "r²SCAN", "starting_structure": "a calculated one from the Open Quantum Materials Database"}, "ground_state": {"method": "r²SCAN", "program": "dft", "energy_above_hull_meV_per_atom": 41, "magnetic_order": "none"}, "notes_on_the_results": {"notes": ["A polar vibration is so soft that the coupling depends on small errors in the forces. The lowest polar one lies at 11 cm⁻¹, and its kinetic energy is 56% Hg and 31% Ag. Adding (2.5 meV)² to the square of each vibration's energy changes the coupling by more than our limit of 8%.", "ε∞ is 7.87 and ε₀ is too large to be sure of, and 1/ε∞ − 1/ε₀, as a mean over directions, is 0.0661. The longitudinal polar modes that screen most lie between 2 and 60 meV. One mean stands for them only roughly. Of all this, only ε∞ counts as a value.", "Electrons, at Γ: the conductivity mass is 0.13, and α uses ⟨√m⟩² = 0.13. Summed over the polar modes, α is 1.02, and with a mean phonon of 11 meV the length √(ħ/2mω) is 51.7 Å. The polaron is bound by 11.3 meV, and its mass is 0.15. None of these numbers for the electrons counts as a value, since they rest on that soft vibration.", "Holes, at the zone-boundary point k = (1, 0, 0): the conductivity mass is 0.69, and α uses ⟨√m⟩² = 0.92. Summed over the polar modes, α is 2.42, and with a mean phonon of 11 meV the length √(ħ/2mω) is 19.0 Å. The polaron is bound by 28.6 meV, and its mass is 1.6. With the band's anisotropy, the coupling is taken to add to the polaron's mass as α = 3.73 would in a round band. By direction and band, the masses run from about 0.32 to 5.4 or more, so one mass stands for them only roughly. None of these numbers for the holes counts as a value, since they rest on that soft vibration.", "The lowest vibration at Γ, at 11 cm⁻¹, is too near zero to tell whether the crystal would distort.", "With so narrow a calculated gap, ε∞ and a light band's mass can be far off, and the polarons' values with them."]}, "run_times": {"this_property": ["r²SCAN DFPT Γ-point phonons, permittivity and Born charges with their ground state (8 atoms, 200 k-points, further k-points of its own for the field's response): 97 s on 16 vCPUs (AMD EPYC).", "r²SCAN DFPT Γ-point phonons with their ground state (8 atoms, 864 k-points): 1.8 min on 16 vCPUs (AMD EPYC).", "r²SCAN single point with band energies, 2 runs (8 atoms, 128 k-points, bands at 56 k-points): 23 to 24 s each on 4 vCPUs (AMD EPYC).", "Together these used 58 vCPU-minutes."]}}